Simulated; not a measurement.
{"formula": "KTl2TbCl6", "space_group": "P2_1/c", "property": "Bader charges", "method": {"name": "r²SCAN+rVV10, with Bader's analysis of the density", "program": "our DFT code", "known_error": "In our tests on ten compounds of lanthanides with 4f in the core, our DFT code's charge on the lanthanide was 0.03 to 0.08 e higher than VASP's, and no other element's differed by more."}, "notes": ["A Bader charge is not an oxidation state: in a salt it's usually smaller, and in an alloy it also counts how the atoms share the space.", "Our own script averages the atoms' charges, and gives any maximum of the density on a bond between two like atoms of a non-metal or metalloid to those atoms.", "The values leave out spin–orbit coupling.", "The remaining notes are on the crystal's structure and ground state.", "Tb is calculated as trivalent, with its 4f electrons held in the core, so their moment and levels are left out. Its PAW file is pslibrary's, regenerated with an added f projector that was set by agreement with VASP.", "The gap in r²SCAN+rVV10 is usually too narrow, but the 4f levels that are left out, above all Pr's and Tb's, can really lie inside a wide gap, and make the real one narrower still.", "With spin–orbit coupling a gap in r²SCAN+rVV10 is usually too narrow, so it needn't be nearer the real one than the gap without.", "The ground state's values with spin–orbit coupling are our DFT code's without it, plus the changes that VASP finds in r²SCAN, since our DFT code can't add it with our PAW files that hold 4f electrons in the core."], "caution": "The crystal's structure or ground state is in some doubt; see the notes after the results.", "values": {"mean_charges_e": {"K": 0.86, "Tl": 0.76, "Tb": 2.13, "Cl": -0.75}, "mean_basin_volumes_Å3": {"K": 20.6, "Tl": 31.8, "Tb": 15.4, "Cl": 33.8}}, "structure": {"cell": {"a": 7.139, "b": 8.081, "c": 12.381, "beta": 121.58}, "sites": [["K", "2a", 0, 0, 0], ["Tl", "4e", 0.2068, 0.0848, 0.7437], ["Tb", "2d", 0.5, 0, 0.5], ["Cl", "4e", 0.1449, 0.164, 0.4554], ["Cl", "4e", 0.2765, 0.7185, 0.4324], ["Cl", "4e", 0.3955, 0.0514, 0.2637]], "relaxed_in": "r²SCAN+rVV10", "starting_structure": "a calculated one from the Alexandria database"}, "ground_state": {"method": "r²SCAN+rVV10", "program": "our DFT code", "energy_above_hull_meV_per_atom": 31, "magnetic_order_without_4f_moments": "none"}, "notes_on_the_results": {"notes": ["The remaining notes are on the crystal's structure and ground state.", "The ground state's band edges weren't searched for again with spin–orbit coupling, so its gap with that may be too wide."]}, "run_times": {"this_property": ["Our DFT code, r²SCAN+rVV10 single point with Bader charges (20 atoms, 72 k-points): 35 s on 16 vCPUs (Intel Xeon)."]}}